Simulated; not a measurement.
{"formula": "CaZnO2", "space_group": "Pna2_1", "property": "self-trapping of a carrier as a small polaron", "of": {"carrier": "electron"}, "method": {"name": "r²SCAN supercell at one k-point, searched from several distortions in PBEsol, with the carrier's self-interaction avoided by taking its energy from an orbital of the distorted, neutral cell and its forces from a run with a twentieth of it", "program": "VASP 6.6.1, with our DFT code for the permittivities", "known_error": "In 34 cases in oxides and halides, of which only three were free holes, it agreed with measurement on whether a carrier traps itself."}, "notes": ["A starting distortion around a single atom was calculated for Zn and Ca, and for no other element.", "The remaining notes are on the crystal's structure and ground state.", "The gap in r²SCAN is typically 20 to 30% too narrow, by our tests."], "caution": "The crystal's structure or ground state is in some doubt; see the notes after the results.", "structure": {"cell": {"a": 6.136, "b": 7.158, "c": 5.151}, "sites": [["Ca", "4a", 0.1047, 0.1218, 0], ["Zn", "4a", 0.0729, 0.6293, 0.019], ["O", "4a", 0.047, 0.6073, 0.4016], ["O", "4a", 0.1031, 0.1405, 0.4508]], "relaxed_in": "r²SCAN", "starting_structure": "a calculated one from the Alexandria database"}, "values": {"trapping_energy_eV": 0.0}, "ground_state": {"method": "r²SCAN", "program": "our DFT code", "energy_above_hull_meV_per_atom": 91, "magnetic_order": "none"}, "notes_on_the_results": {"notes": ["The supercell has 64 atoms, and its images lie 10.3 Å apart. In that cell, at one mean-value k-point, away from Γ, VASP relaxed three starting distortions with PBEsol, in which none bound the electron, and then the likeliest of them with r²SCAN. In r²SCAN, at that k-point, the undistorted cell's lowest empty orbital is 52% on O, 33% on Zn and 14% on Ca, counting only what lies within spheres about the atoms, which would miss much of it if it is s-like.", "No self-trapped electron was found. From the likeliest starting structure it spread too far to count as localised in both functionals, even when the forces that it exerts on the atoms were artificially increased. So the trapping energy is given as 0. A large polaron, wider than the cell, isn't ruled out.", "The remaining notes are on the crystal's structure and ground state.", "Another structure of this formula, one built by analogy with a form of SrZnO₂, in space group Pnma, lies 57 meV per atom below the crystal."]}, "run_times": {"this_property": ["Our DFT code, r²SCAN single point (16 atoms, 48 k-points): 12 s on 4 vCPUs (AMD EPYC).", "Our DFT code, r²SCAN DFPT Γ-point phonons, permittivity and Born charges with their ground state (16 atoms, 72 k-points, further k-points of its own for the field's response): 51 s on 16 vCPUs (AMD EPYC)."]}}